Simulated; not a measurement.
{"formula": "C14H18I2N2", "space_group": "P2_1/c", "property": "relaxed structure and formation energy", "method": {"name": "r²SCAN+rVV10", "program": "dft", "known_error": "On molecular and organic crystals with hydrogen in our tests, none with a Hubbard U, it put 14 formation energies 0.1 eV per atom below their measured enthalpies, and made volumes 5% too small, on average. Its competing phases and elements may have used any of our builds. Put on one zero, their energies agreed within 0.13 meV per atom in nine of ten, but about one magnetic run in fifty ended in another state."}, "notes": ["The values with spin–orbit coupling rest on a further run, with no atom moved. All the others leave it out.", "The hull is built from a list of measured and predicted phases of these elements, in the same method. Most of those were relaxed by a learned potential and then loosely by DFT, which in a few left the potential's cell as it was.", "The formation energy leaves out zero-point energy, which matters with so much hydrogen.", "The cohesive energy is relative to free atoms, and not to free molecules.", "An organic compound can lie far above the hull and still keep, since its bonds change only over high barriers.", "The groups are judged by their atoms' distances, and leave out bonds to metals.", "A label such as C1 counts that element's sites, in the structure's order.", "The formation energy is relative to graphite, H₂ molecules, N₂ molecules and solid I₂.", "Our list of phases has no other structure of this formula, so none was compared.", "With spin–orbit coupling a gap in r²SCAN+rVV10 is usually too narrow, so it needn't be nearer the real one than the gap without."], "caution": "Some of these results are doubtful; see the notes after them.", "values": {"formation_energy_eV_per_atom": -0.089, "energy_above_hull_meV_per_atom": 167, "cohesive_energy_eV_per_atom": 4.6, "band_gap_eV": 1.29, "gap_is_direct": false, "least_direct_gap_eV": 1.31, "density_g_per_cm3": 1.98, "volume_Å3_per_atom": 10.92, "magnetic_order": "none", "formation_energy_with_spin_orbit_eV_per_atom": -0.088, "band_gap_with_spin_orbit_eV": 1.05, "least_direct_gap_with_spin_orbit_eV": 1.08, "covalent_groups_of_non_metals_per_formula_unit": {"C14H18N2": 1}, "dimensions_of_bonding": 0, "is_polar": false, "nearest_neighbours_Å": {"C–H": 1.08, "C–N": 1.34, "C–C": 1.37, "H–I": 2.87}, "neighbours": {"C1": "3 C (2 at 1.40 and 1 at 1.47 Å)", "C2 and C6": "1 H at 1.08 to 1.09 Å, 1 N at 1.34 Å and 1 C at 1.37 to 1.38 Å (N–C–C 121°)", "C3": "2 H at 1.09 Å (110° apart), 1 N at 1.48 Å and 1 C at 1.51 Å (N–C–C 110°)", "C4 and C5": "1 H at 1.08 Å and 2 C at 1.37 to 1.40 Å (C–C–C 120°)", "C7": "3 H at 1.09 Å and 1 C at 1.51 Å", "H1, H2, H3, H4, H5, H6, H7, H8 and H9": "1 C at 1.08 to 1.09 Å", "N": "3 C (2 at 1.34 and 1 at 1.48 Å)", "I": "2 H at 2.87 and 2.88 Å (52° apart)"}, "lowest_mixture_of_other_formulas": [{"formula": "CH4", "space_group": "I-43m", "share_of_atoms": 0.347, "formation_energy_eV_per_atom": -0.258, "structure_is_from": "the Materials Project"}, {"formula": "NH4I", "space_group": "P4/nmm", "share_of_atoms": 0.333, "formation_energy_eV_per_atom": -0.499, "structure_is_from": "the Materials Project"}, {"formula": "C", "share_of_atoms": 0.319}], "energy_above_that_mixture_meV_per_atom": 167}, "structure": {"cell": {"a": 6.256, "b": 12.845, "c": 10.126, "beta": 104.86}, "sites": [["C", "4e", 0.0208, 0.0294, 0.4422], ["C", "4e", 0.0958, 0.5947, 0.2876], ["C", "4e", 0.1483, 0.1974, 0.1102], ["C", "4e", 0.1397, 0.538, 0.182], ["C", "4e", 0.2246, 0.0783, 0.4525], ["C", "4e", 0.2609, 0.1325, 0.3435], ["C", "4e", 0.2619, 0.1256, 0.0308], ["H", "4e", 0.0095, 0.7255, 0.4528], ["H", "4e", 0.1514, 0.0624, -0.0151], ["H", "4e", 0.2136, 0.6051, 0.3858], ["H", "4e", 0.2544, 0.2372, 0.6537], ["H", "4e", 0.3001, -0.0006, 0.7003], ["H", "4e", 0.3079, 0.1684, 0.9492], ["H", "4e", 0.3587, 0.0766, 0.545], ["H", "4e", 0.415, 0.1725, 0.346], ["H", "4e", 0.4113, 0.0922, 0.0974], ["N", "4e", 0.1013, 0.1406, 0.2263], ["I", "4e", 0.3119, 0.654, 0.7236]], "relaxed_in": "r²SCAN+rVV10", "before_relaxation": {"source": "a measured one from the Crystallography Open Database", "space_group": "P2_1/c", "cell": {"a": 6.197, "b": 13.025, "c": 10.419, "beta": 103.88}, "sites": [["C", "4e", 0.0188, 0.0289, 0.4421], ["C", "4e", 0.099, 0.585, 0.2828], ["C", "4e", 0.1294, 0.1922, 0.1123], ["C", "4e", 0.1389, 0.5304, 0.1782], ["C", "4e", 0.2141, 0.0832, 0.4502], ["C", "4e", 0.2453, 0.1353, 0.3426], ["C", "4e", 0.258, 0.1281, 0.0398], ["H", "4e", 0.0116, 0.7109, 0.4465], ["H", "4e", 0.1764, 0.0665, 0.0095], ["H", "4e", 0.2054, 0.586, 0.3627], ["H", "4e", 0.2108, 0.2451, 0.6417], ["H", "4e", 0.2714, 0.0056, 0.6876], ["H", "4e", 0.2826, 0.1657, 0.9654], ["H", "4e", 0.3234, 0.0841, 0.5289], ["H", "4e", 0.3774, 0.1709, 0.3482], ["H", "4e", 0.3985, 0.1104, 0.0976], ["N", "4e", 0.0885, 0.1359, 0.2286], ["I", "4e", 0.3224, 0.654, 0.726]]}}, "measured": ["Measured at 298 K: a = 6.197 Å, b = 13.025 Å, c = 10.419 Å and β = 103.88° (Eckert et al., Acta Crystallographica C, 1999; COD 2008960). The relaxed volume is 3.7% smaller. In the measured cell, the relaxed fractional coordinates put every atom but H within 0.15 Å of its measured place, and every H within 0.35 Å. A measured place of H is often rough, above all where it was found with X-rays, which hardly see H and put it too near the atom that it is bonded to."], "notes_on_the_results": {"notes": ["DFT reaches this structure both by itself and after a learned potential has taken the relaxation's first steps. No distortion of lower symmetry was looked for, except any that an order of spins or orbitals brings, so the crystal may be unstable against one.", "The strongest bonds, judged by their lengths, form separate C₁₄H₁₈N₂ groups and single I atoms, and the shortest contact between those is H–H at 2.31 Å. That joins two of one kind of part, and not parts of different kinds. Between atoms other than H it is C–C at 3.39 Å.", "No moments survive from a start with parallel spins.", "The band gap is indirect, from the zone-boundary point k = (0, 0.5, 0.5) to the zone-boundary point k = (0.5, 0, 0). The least direct gap lies at the zone-boundary point k = (0.5, 0, 0). Here k is in the reciprocal axes of the conventional cell.", "In our tests on crystals of molecules, so narrow a gap in r²SCAN+rVV10 was typically 25 to 40% narrower than HSE06's, which may itself be too narrow."]}, "run_times": {"relaxation_and_ground_state": ["The learned potential PET-MAD, first guess at the structure, which DFT may not use (72 atoms): 89 s on 4 vCPUs (AMD EPYC).", "r²SCAN+rVV10 single point, 3 runs (72 atoms, 12 k-points): from 11 s (spin-polarised) to 20 s on 16 vCPUs, summing to 46 s.", "r²SCAN+rVV10 relaxation, 4 runs (72 atoms): from 28 s (12 k-points, 8 steps) to 44 s (8 k-points, 8 steps) on 16 vCPUs (Intel Xeon), summing to 2.6 min.", "r²SCAN+rVV10 single point with band energies, 3 runs (72 atoms, 12 k-points): from 26 s (bands at 20 k-points) to 41 s (bands at 31 k-points) on 16 vCPUs (Intel Xeon), summing to 99 s.", "r²SCAN+rVV10+SOC single point with band energies, 2 runs (72 atoms, 12 k-points): 27 s (bands at 14 k-points) and 65 s (with a search for the band edges over many further k-points) on 16 vCPUs.", "Together these used 1.9 vCPU-hours."]}}